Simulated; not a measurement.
{"formula": "BaAg2In4", "space_group": "Cmmm", "property": "plasma frequency and Fermi velocity", "method": {"name": "r²SCAN", "program": "The DFT code and BoltzTraP2 26.3.1", "known_error": "In our tests on 28 metals, its plasma frequencies missed the measured ones by 13% in the median and were mostly too high, most of all in the magnets Fe and FeSn, at 1.7 and 2.6 times the measured."}, "notes": ["BoltzTraP2 interpolated the bands from 3640 irreducible k-points. The sums over the Fermi surface are at 300 K, without spin–orbit coupling. The plasma frequency is Drude's, unscreened. All electrons are taken to have one mean free path λ, which isn't calculated. Correlations that make electrons heavier are left out."], "structure": {"cell": {"a": 4.808, "b": 16.506, "c": 4.688}, "sites": [["Ba", "2a", 0, 0, 0], ["Ag", "4j", 0, 0.4167, 0.5], ["In", "4i", 0, 0.3141, 0], ["In", "4j", 0, 0.18, 0.5]], "relaxed_in": "r²SCAN", "starting_structure": "a calculated one from the Alexandria database"}, "values": {"plasma_frequency_eV": 5.55, "rms_fermi_velocity_1e5_m_per_s": 9.48, "resistivity_times_mean_free_path_1e-16_ohm_m2": 16.0, "lowest_plasma_frequency_eV": 3.59, "highest_plasma_frequency_eV": 6.63, "resistivity_times_mean_free_path_along_best_axis_1e-16_ohm_m2": 11.9, "resistivity_times_mean_free_path_along_worst_axis_1e-16_ohm_m2": 31.5}, "ground_state": {"method": "r²SCAN", "program": "dft", "energy_above_hull_meV_per_atom": 92, "magnetic_order": "none"}, "notes_on_the_results": {"notes": ["The plasma frequency is 6.63 eV along a, 5.96 along c and 3.59 along b, with a root mean square of 5.55. On their own k-mesh, these sums have 0.35 states per eV and atom at the Fermi level.", "The resistivity times λ is 11.9 × 10⁻¹⁶ Ω m² along a, 13.8 along c and 31.5 along b, with a harmonic mean of 16.0."]}, "run_times": {"this_property": ["r²SCAN single point with band energies (7 atoms, 224 k-points, bands at 84 k-points): 30 s on 4 vCPUs (Intel Xeon).", "r²SCAN single point with band energies, 9 runs (7 atoms, 224 k-points): from 8 s (bands at 523 k-points) to 64 s (bands at 1,330 k-points) on 16 vCPUs, summing to 3.4 min.", "BoltzTraP2, band interpolation and Boltzmann transport, 4 runs (7 atoms, 5 bands): from 9 s (84 irreducible k-points) to 20 s (1,330 irreducible k-points) on 4 vCPUs (Intel Xeon), summing to 52 s.", "BoltzTraP2, band interpolation and Boltzmann transport (7 atoms, 5 bands, 3,640 irreducible k-points): 66 s on 32 vCPUs (AMD EPYC).", "Together these used 94 vCPU-minutes."]}}